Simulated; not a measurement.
{"formula": "Li2PtI6", "space_group": "R-3", "property": "effective masses", "method": {"name": "r²SCAN+rVV10 without spin–orbit coupling or phonons, as the bare bands' conductivity masses, averaged over each edge's carriers at 300 K", "program": "The DFT code and BoltzTraP2 26.3.1", "known_error": "In our tests against HSE06 with spin–orbit coupling, r²SCAN's mean masses were 8% off for the electrons of 12 semiconductors and 13% off for the holes of nine, which were mostly too light."}, "notes": ["A carrier's mass is the harmonic mean over directions.", "The distance to the next band is the least at one k-point, among the states within 0.1 eV of the edge.", "Spin–orbit coupling on its heavy atoms can change the masses markedly.", "Coordinates of k are in the reciprocal axes of the conventional cell.", "The remaining notes are on the crystal's structure and ground state.", "In our tests on compounds of Rh, Ir, Pd, Pt or Au with oxygen or a halogen, the gap in r²SCAN+rVV10 was typically 30 to 50% narrower than HSE06's, which may itself be too wide.", "With spin–orbit coupling a gap in r²SCAN+rVV10 is usually too narrow, so it needn't be nearer the real one than the gap without."], "structure": {"cell": {"a": 7.084, "c": 19.697}, "sites": [["Li", "6c", 0, 0, 0.3303], ["Pt", "3a", 0, 0, 0], ["I", "18f", 0.0098, 0.313, 0.0802]], "relaxed_in": "r²SCAN+rVV10", "starting_structure": "a calculated one, made by putting other elements into a structure from the Materials Project or the Crystallography Open Database and relaxing it with the learned potential PET-OMat"}, "values": {"electron_mass_mₑ": 1.4, "electron_masses_by_direction_mₑ": {"in the ab plane": 1.4, "along c": 1.5}, "electron_density_of_states_mass_mₑ": 4.4, "effective_density_of_conduction_states_at_300_K_per_cm3": 2.3e+20, "conduction_bottom_at": "near k = (0.36, −0.23, 1.07)", "distance_to_the_next_conduction_band_eV": 0.09, "hole_mass_mₑ": 1.4, "hole_masses_by_direction_mₑ": {"in the ab plane": 3.0, "along c": 0.72}, "hole_density_of_states_mass_mₑ": 2.0, "effective_density_of_valence_states_at_300_K_per_cm3": 7e+19, "valence_top_at": "Γ", "distance_to_the_next_valence_band_eV": 0.05}, "ground_state": {"method": "r²SCAN+rVV10", "program": "dft", "energy_above_hull_meV_per_atom": 0, "magnetic_order": "none"}, "run_times": {"this_property": ["r²SCAN+rVV10 single point with band energies, 3 runs (9 atoms, 50 k-points): from 8 s (bands at 1 k-point) to 19 s (bands at 40 k-points) on 4 vCPUs (Intel Xeon), summing to 40 s.", "r²SCAN+rVV10 single point with band energies, 4 runs (9 atoms, 50 k-points): from 10 s (bands at 320 k-points) to 40 s (bands at 285 k-points) on 16 vCPUs, summing to 1.7 min.", "BoltzTraP2, band interpolation and Boltzmann transport (9 atoms, 7 bands, 561 irreducible k-points): 27 s on 4 vCPUs (AMD EPYC).", "Together these used 31 vCPU-minutes."]}}